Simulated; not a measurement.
{"formula": "Rb2K2Au2O", "space_group": "Immm", "property": "band gap", "method": {"name": "HSE06, without phonons or spin–orbit coupling, but for the values that name the coupling", "program": "dft", "known_error": "In our tests on 150 semiconductors to which it gave 1 to 4 eV, HSE06 missed the measured gap by 0.3 eV on average, and was up to about 1 eV too narrow in ionic ones."}, "notes": ["HSE06's band edges were sought on its k-mesh, at points where the ground state's bands lie at or near their edges, and where its own levels pointed to a narrower gap. So a place that symmetry doesn't fix is usually taken from those bands, and is only rough.", "The change that spin–orbit coupling makes to the gap is from HSE06 made self-consistent with it.", "Coordinates of k are in the reciprocal axes of the conventional cell."], "values": {"band_gap_eV": 1.67, "gap_type": "indirect", "valence_top_at": "zone-boundary point k = (0.5, 0, 0.5)", "conduction_bottom_at": "near k = (0, 0.36, 1)", "least_direct_gap_eV": 1.89, "least_direct_gap_at": "near k = (0, 0.36, 1)", "band_gap_with_spin_orbit_eV": 1.63, "least_direct_gap_with_spin_orbit_eV": 1.84}, "structure": {"cell": {"a": 4.255, "b": 7.237, "c": 14.688}, "sites": [["Rb", "4g", 0, 0.2483, 0], ["K", "4i", 0, 0, 0.3269], ["Au", "4j", 0.5, 0, 0.1569], ["O", "2c", 0.5, 0.5, 0]], "relaxed_in": "r²SCAN", "starting_structure": "a calculated one from the Alexandria database"}, "ground_state": {"method": "r²SCAN", "program": "dft", "energy_above_hull_meV_per_atom": 64, "band_gap_eV": 0.98, "band_gap_with_spin_orbit_eV": 0.94, "magnetic_order": "none"}, "run_times": {"this_property": ["HSE06 single point with band energies, 2 runs (7 atoms): 11 s (16 k-points, bands at 2 k-points) and 20 s (80 k-points, bands at 4 k-points) on 16 vCPUs (Intel Xeon).", "HSE06+SOC single point with band energies (7 atoms, 16 k-points, bands at 2 k-points): 65 s on 16 vCPUs (Intel Xeon).", "Together these used 26 vCPU-minutes."]}}